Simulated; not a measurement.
{"fragment": "chd", "formula": "C6H8", "covered_by": "O*, 12 in the cell, or 10.7 a nm²", "abbreviations": {"chd": "1,3-cyclohexadiene, C6H8"}, "face": "Mo(110)", "about": "Part of a network of reactions for the thermal atomic layer deposition of Mo on itself. The slab was cut from the crystal at rev-vdW-DF2's lattice (a = 3.149 Å), and is 6.7 Å thick, with its lowest 50% of atoms held. In rev-vdW-DF2's tests of this slab with Cl, CO and an adatom, a finer k-mesh than the energies' moved an energy of adsorption by up to 0.03 eV (1.5%), a wider cell (where the site was the same) by 0.02 eV (0.8%), and more held layers by 0.02 eV (0.9%), where the percentages are of those energies' mean size. ", "method": "Plane-wave PAW DFT in our DFT code. rev-vdW-DF2 made the structures and vibrations, from starts that learned potentials proposed, and r²SCAN+rVV10, optB88-vdW and RPBE are single points on those structures. optB88-vdW is close kin to rev-vdW-DF2, so their agreement shows little. RPBE has no dispersion, so it binds large fragments too weakly, to the slab and to each other. A star marks what is adsorbed. Energies are electronic, with no zero-point energy unless they say so. PET-MAD ran with D3 dispersion. The slab is Mo64, with its lowest 32 atoms held, in a cell of 1.12 nm² by 25 Å, with a dipole correction. Its k-mesh is 2×2 shifted for structures and 3×3 for energies, which are extrapolated from a Gaussian smearing of 0.2 eV. Each energy had a search for lower electronic states. rev-vdW-DF2's also tested for a magnet, and the other methods have spin only where it found one. In a bond or a structure the slab's atoms are marked (s) and the layer's (l), and z is from the slab's highest atom under the layer alone. Atoms count as bonded within 1.22 times the sum of their covalent radii plus 0.1 Å, and hollows of different stacking aren't told apart. Wavenumbers are with the slab held still, so by the reduced mass the stretch of a bond to one of its atoms is too low, by up to about half where that atom is much the lighter. The layer is held still too, so the stretch of a heavy atom's bond to one of its light atoms can be several times too low. The layer's copies are spectators, and whatever the equation names is added to them. Every structure has that same count, which stay whole on the slab but are arranged anew, and its energy is taken against the layer alone, as its own search arranged it, which needn't be the lowest way. What is added can squeeze the spectators into the rest of a small cell, which can cost more than on a wide face at this coverage. Only a metal atom that is added, bare or in a complex, may bond to spectators, and not if one of its ligands is their like. Any other bond to one counts as another species, and so as another step. Whether such a layer would form, or last at a process's temperature, isn't tested here.", "the_layer_alone_in_rev-vdW-DF2": {"copies_by_their_bonds": {"O to 3 Mo": 11, "O to 4 Mo": 1}}, "known_errors": ["Against 9 binding energies of H, O and small molecules on Ru, Rh and Ir, derived from measurements, the mean absolute error was 0.33 eV (29% of the mean size) in rev-vdW-DF2, 0.49 (43%) in r²SCAN+rVV10, 0.33 (29%) in optB88-vdW and 0.29 (25%) in RPBE. In rev-vdW-DF2, all of them were too strong. RPBE's error is mostly that of NH₃ and two alkanes, which it binds too weakly or not at all. In rev-vdW-DF2, 7 differences between them of over 0.2 eV (0.61 on average) were 25% off, and 100% had the right sign. So rev-vdW-DF2 missed our pass mark (0.2 eV and 25%, with differences under 50% off and 85% right in sign). Trends between faces are barely tested. No measured case had a halogen, a precursor or a large ligand, or was on Mo or a compound.", "That check is of clean faces. Among spectators only two values were checked, water's binding among O on Ru and CO's barrier to burning among O on Rh (with 0.44 of a layer, against the measured 0.5), and the mean absolute error was 0.18 eV (20% of the mean size) in rev-vdW-DF2, 0.33 (37%) in r²SCAN+rVV10, 0.18 (21%) in optB88-vdW and 0.27 (30%) in RPBE. These are too few for a pass.", "A lower arrangement may exist. A fragment that is no step's reactant has seldom had such a start.", "Of 161 random states and tops on covered faces, a search twice as long from another seed found one lower by over 0.1 eV for 29 (18%), by 1.12 eV at most, and only a higher one for 25. It found one for 1 of the 2 that had none.", "In 14 random cases with no spin in the narrower cells, VASP's r²SCAN+rVV10 gave the saddles' heights over their two ends within 0.008 eV of this program's on average (1.0% of their mean size), and 0.04 eV at worst."], "search": "The learned potential PET-MAD relaxed 72 starts, and then 32 changes to the lowest. Some were set aside, as it broke up (4 starts). Another learned potential relaxed the lowest again. DFT relaxed 5 of the proposed structures.", "reaction": "chd(g) → chd*", "its_energy_eV": {"covered": {"rev-vdW-DF2": -2.1, "r²SCAN+rVV10": -2.43, "optB88-vdW": -1.96, "RPBE": -0.17, "range": "2.26 eV, 136% of their mean size (0.47 eV without RPBE)", "signs": "agree"}, "clean": {"rev-vdW-DF2": -2.67, "r²SCAN+rVV10": -3.04, "optB88-vdW": -2.45, "RPBE": -1.0}}, "rise_from_the_clean_face_eV": {"rev-vdW-DF2": 0.57, "r²SCAN+rVV10": 0.61, "optB88-vdW": 0.49, "RPBE": 0.83, "range": "0.34 eV, 54% of their mean size (0.12 eV without RPBE)", "signs": "agree"}, "in_rev-vdW-DF2": {"bonded": "C to 1 Mo (×2); C to 2 Mo (×2)", "bonded_on_the_clean_face": "C to 2 Mo (×2); C to 1 Mo (×2); H to 1 Mo (×2); C to 3 Mo", "bonds_to_the_slab_Å": {"C1–Mo(s)": [2.28], "C3–Mo(s)": [2.28], "C5–Mo(s)": [2.45, 2.48], "C13–Mo(s)": [2.45, 2.48]}, "own_bonds_Å": {"C1–C3": 1.41, "C3–C5": 1.46, "C5–C7": 1.54, "C7–C10": 1.53, "C1–C13": 1.46, "C10–C13": 1.54}, "bader_charge_e": -0.47, "bader_charges_e": {"C1": -0.17, "C3": -0.17, "C5": -0.3, "C7": 0.03, "C10": 0.03, "C13": -0.3}, "work_function_eV": {"the_layer_alone": 5.94, "with_it": 5.1}, "wavenumbers_cm-1": "91 121 124 186 200 288 298 415 507 517 592 764 783 796 841 852 918 959 974 988 1050 1063 1079 1126 1156 1189 1200 1259 1289 1335 1343 1426 1432 1449 2907 2918 2944 2955 2971 2973 3064 3074", "to_the_nearest_spectators_Å": ["H2–O(l) 2.39", "H4–O(l) 2.39", "H14–O(l) 2.53"], "structure_Å": "C1 0.00 0.00 2.16; H2 1.06 -0.05 2.43; C3 -0.81 -1.15 2.16; H4 -0.41 -2.13 2.43; C5 -2.25 -0.94 1.98; H6 -2.81 -1.88 2.13; C7 -2.84 0.21 2.82; H8 -2.95 -0.19 3.85; H9 -3.87 0.45 2.51; C10 -1.96 1.46 2.82; H11 -1.62 1.69 3.85; H12 -2.53 2.35 2.51; C13 -0.68 1.28 1.98; H14 0.02 2.12 2.13; Mo(s) -0.87 -0.24 0.07; Mo(s) -3.52 -0.30 -0.06; Mo(s) -1.70 2.28 -0.06; O(l) 2.27 1.48 1.04; O(l) -1.45 -3.79 1.04; O(l) 1.35 4.00 1.09"}, "run_times": ["a search for a fragment's layers with the learned potential PET-MAD (89 atoms): 1,288 s on 16 vCPUs (AMD EPYC).", "anneals by molecular dynamics, and relaxations with a learned potential, and not DFT (76 atoms): 125 s on one shared H100.", "relaxations with a learned potential, and not DFT, 2 runs (76 to 90 atoms): 2 s each on one shared H100.", "rev-vdW-DF2 relaxation of a slab in our DFT code, 10 runs (76 to 90 atoms): 40 to 212 s each on 16 vCPUs (AMD EPYC, Intel Xeon).", "rev-vdW-DF2 single point on a slab in our DFT code, with a search for lower electronic states, 4 runs (76 to 90 atoms): 20 to 743 s each on 16 vCPUs (AMD EPYC, Intel Xeon).", "a search for a fragment's poses with the learned potential PET-MAD (78 atoms): 209 s on 16 vCPUs (AMD EPYC).", "a search for a fragment's poses among spectators with the learned potential PET-MAD (90 atoms): 293 s on 16 vCPUs (AMD EPYC).", "r²SCAN+rVV10 single point on a slab in our DFT code, with a search for lower electronic states, 2 runs (76 to 90 atoms): 150 to 220 s each on 16 vCPUs (AMD EPYC).", "optB88-vdW single point on a slab in our DFT code, with a search for lower electronic states, 2 runs (76 to 90 atoms): 68 to 114 s each on 16 vCPUs (AMD EPYC, Intel Xeon).", "RPBE single point on a slab in our DFT code, with a search for lower electronic states, 2 runs (76 to 90 atoms): 35 to 152 s each on 16 vCPUs (AMD EPYC, Intel Xeon).", "rev-vdW-DF2 force constants of an adsorbate by finite differences in our DFT code, 3 runs (90 atoms): 601 to 1,183 s each on 16 vCPUs (AMD EPYC, Intel Xeon)."]}